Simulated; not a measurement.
{"material": "amorphous SiO₂/largely crystalline HfO₂ with an oxide layer of 75% Be and 25% Li", "family": "dipole layers between amorphous silica and largely crystalline hafnia", "design": {"dopant": "Li", "codopant": "Be", "share": 75}, "added_cations_1e14_per_cm2": {"Be": 5.44, "Li": 1.81}, "method": "Learned potentials made this structure. NEP89 quenched the two films, and PET-MAD relaxed them, and then, with every mass set to 25 u, melted the middle of the stack at 5000 K, held it at 3200 K for 4.5 ps, cooled it to 1400 K in 9 ps and then to 100 K, and relaxed it. r²SCAN at 500 eV (PAW, Γ point, dipole correction) then relaxed it for up to 12 steps, towards 0.12 eV/Å. Atoms tagged 0 stayed where the potentials put them, and those tagged 2 moved as one body. The undoped stacks' and crystalline oxides' values were calculated beforehand in the DFT code, with the same PAW files. A threshold shift is the vacuum step of a blank, which is the same stack with a layer of HfO₂, less this stack's.", "check_against_measurements": "This method missed its check: for six elements, differences between mean shifts were 0.32 V off, where 0.25 was allowed and predicting no change gives 0.44. That supports a large change's direction, and not its size. The other quantities are unchecked. No measured shift was compared for Be. No measured shift was compared for Li.", "limits": "There is no silicon channel, gate metal or fixed charge, and the layer was put at the interface by hand. The potentials have no explicit long-range electrostatics. PET-MAD's energies favour large dipoles more than r²SCAN's do, so it probably exaggerates differences between layers. The slab's free faces can set its gap. The melt's height is fixed by an assumed volume for each oxide, which the added thickness mostly repeats.", "note": "This is one small glass. Its step scatters from glass to glass by 0.6 to 1.2 V, depending on the layer, so only the mean of many is a prediction. A state's shares are as the DFT code divides it among the atoms, and another division would give other shares.", "zero_of_the_shifts": "The blank only adds HfO₂ to HfO₂, which should shift nothing, yet its vacuum step lies 0.26 ± 0.05 V from that of the stack with no layer, for an unknown cause. So the zero of these shifts is unsure by about that much, and those from the blank were mostly more negative than the measured ones. This layer's mean shift is negative from the blank and positive from the stack with no layer, so the calculation doesn't show which way it moves a threshold.", "threshold_shift_of_all_cells_V": {"mean": -0.21, "standard_error": 0.079, "cells": 128, "mean_from_the_stack_with_no_layer": 0.055}, "r2SCAN": {"vacuum_step_hafnia_less_silica_eV": -0.938, "slab_gap_eV": 4.319, "highest_filled_state_shares": {"O": 0.96, "Si": 0.0, "Hf": 0.04, "Be": 0.0, "Li": 0.0}, "lowest_empty_state_shares": {"O": 0.42, "Si": 0.0, "Hf": 0.58, "Be": 0.0, "Li": 0.0}, "threshold_shift_V": -0.208, "largest_force_left_eV_per_angstrom": 0.103, "dopants": {"Be": {"effective_coordination_number": 2.96, "oxygen_bond_angstrom": 1.54, "share_of_its_oxygens_on_Si": 0.47, "share_of_its_oxygens_on_Hf": 0.73}, "Li": {"effective_coordination_number": 3.89, "oxygen_bond_angstrom": 2.078, "share_of_its_oxygens_on_Si": 0.62, "share_of_its_oxygens_on_Hf": 0.62}}, "Si_O_Si_bridges": 40, "oxygens_on_one_Si": 16, "O_O_bonds": 0}, "structure_from_the_learned_potentials": {"cell_angstrom": [10.5, 10.5, 28.0], "elements": "O O O O O O O O O Si O O Si Si O Si Si Si O O O O O O O Si O O O O O Si O O O O O O O O O O Si Si Si O Si O O O Si O O O Si Si O O Si Si Si O Si O Si Si O O Si O Si Si O Hf O O Hf Hf Hf O O Hf Hf O O O O Hf O O O O Hf Hf Hf Hf Hf O O O O Hf Hf O O O Hf O Hf O O O Hf Hf O O Hf O O Hf O Hf O O O Hf Hf O O O O O O Hf O O O O O O O O O O Be O Be Be Li Be O Be O O Be Li O O O", "tags": "011011101101010001010010001001110010000111001101111111010001000001001111211122121221111211221111112221122222122211212222221212211111221222121111111111111111111", "positions_angstrom": [[2.528, 2.356, 8.022], [3.646, 8.834, 9.655], [9.786, 2.765, 11.495], [9.384, 2.866, 5.749], [3.068, 2.669, 12.261], [2.006, 4.837, 16.296], [9.297, 1.108, 13.478], [5.701, 1.542, 8.407], [5.407, 1.755, 10.838], [2.239, 8.099, 10.117], [9.777, 0.232, 6.019], [2.442, 7.129, 11.389], [1.121, 2.605, 8.796], [10.02, 1.239, 12.041], [4.651, 5.591, 5.479], [5.046, 5.304, 8.634], [5.757, 1.38, 6.794], [9.814, 9.41, 10.051], [10.267, 6.33, 7.835], [1.066, 0.916, 12.422], [6.161, 8.542, 8.137], [0.676, 4.146, 8.639], [5.588, 0.423, 12.856], [8.3, 8.687, 6.467], [2.06, 7.514, 8.62], [2.782, 2.344, 6.403], [3.381, 0.255, 11.339], [6.246, 7.569, 5.694], [6.214, 5.723, 7.602], [8.787, 8.284, 10.678], [0.885, 9.02, 10.3], [1.32, 4.742, 14.804], [2.756, 3.814, 5.715], [6.211, 10.37, 6.32], [7.628, 2.808, 9.986], [10.495, 1.789, 7.954], [9.468, 9.701, 8.473], [2.093, 6.323, 6.31], [4.251, 1.66, 6.181], [5.747, 9.505, 10.575], [1.508, 1.996, 10.221], [6.561, 7.27, 12.012], [6.706, 8.83, 6.64], [8.045, 3.649, 6.336], [5.007, 0.279, 11.336], [4.253, 3.07, 14.713], [3.29, 5.213, 6.298], [0.03, 5.678, 14.644], [9.492, 0.26, 10.878], [5.048, 6.669, 9.638], [6.561, 9.992, 13.756], [5.422, 4.053, 9.569], [7.773, 9.432, 12.872], [5.314, 5.085, 16.636], [1.117, 7.121, 7.349], [8.58, 3.71, 10.961], [1.428, 1.684, 5.754], [7.371, 4.934, 5.507], [9.78, 4.975, 8.601], [2.314, 1.49, 11.554], [6.162, 5.963, 5.996], [6.855, 2.518, 6.359], [9.676, 9.382, 6.903], [8.59, 4.231, 7.776], [10.389, 1.69, 6.323], [5.182, 8.375, 9.464], [3.717, 4.89, 7.828], [0.492, 8.458, 6.657], [8.017, 8.003, 12.092], [9.191, 4.983, 10.116], [6.072, 2.549, 9.639], [1.332, 9.505, 15.862], [3.565, 9.17, 22.521], [4.589, 5.072, 14.666], [9.248, 8.418, 17.961], [0.789, 3.234, 14.547], [1.816, 2.769, 22.09], [1.817, 8.018, 22.088], [10.019, 1.828, 15.135], [7.068, 6.729, 22.457], [3.543, 0.175, 18.907], [3.565, 5.354, 20.99], [5.316, 8.017, 22.089], [0.457, 2.62, 18.026], [6.636, 4.978, 14.537], [5.174, 4.215, 12.727], [7.008, 5.902, 18.771], [0.07, 0.104, 20.99], [7.708, 8.225, 15.724], [1.148, 0.666, 15.985], [0.064, 3.92, 22.514], [5.315, 9.484, 20.701], [1.88, 0.994, 18.041], [5.261, 1.065, 18.231], [5.057, 6.311, 18.182], [7.706, 9.773, 16.882], [7.26, 4.118, 16.428], [2.498, 5.297, 13.798], [0.067, 6.73, 22.457], [3.568, 1.48, 22.463], [1.817, 4.233, 20.699], [9.294, 7.239, 15.008], [4.554, 9.284, 15.87], [8.819, 9.488, 20.697], [1.818, 1.507, 20.509], [8.82, 6.759, 20.503], [8.816, 2.767, 22.083], [0.067, 9.171, 22.514], [9.057, 1.855, 18.476], [7.064, 3.918, 22.51], [5.313, 1.505, 20.503], [7.068, 1.478, 22.454], [8.932, 6.438, 18.357], [1.832, 4.24, 18.167], [5.316, 6.756, 20.505], [9.017, 0.822, 16.705], [5.315, 2.768, 22.084], [8.816, 4.236, 20.696], [8.822, 1.508, 20.501], [0.066, 5.353, 20.988], [1.819, 6.755, 20.505], [7.067, 0.102, 20.988], [0.062, 8.752, 15.219], [3.566, 3.921, 22.516], [8.148, 3.497, 18.096], [7.065, 5.353, 20.988], [3.566, 0.103, 20.994], [0.094, 5.399, 18.806], [8.58, 3.194, 15.273], [3.46, 5.358, 18.848], [3.036, 2.643, 18.056], [2.715, 9.124, 15.157], [1.819, 9.482, 20.697], [8.818, 8.02, 22.085], [7.283, 0.608, 18.76], [3.566, 6.728, 22.46], [0.067, 1.479, 22.46], [5.314, 4.235, 20.694], [5.797, 9.696, 17.507], [7.067, 9.169, 22.514], [5.863, 2.469, 16.858], [8.59, 5.829, 16.498], [0.036, 0.184, 18.888], [4.09, 0.751, 16.392], [4.663, 2.129, 15.872], [7.877, 4.274, 12.279], [6.648, 4.377, 13.123], [5.505, 7.574, 13.083], [5.343, 5.763, 11.46], [4.211, 3.051, 13.097], [4.352, 6.64, 13.258], [2.895, 6.458, 12.708], [8.917, 7.127, 13.096], [4.408, 7.614, 16.909], [0.038, 9.275, 18.192], [9.203, 4.397, 13.792], [1.399, 9.207, 17.474], [6.752, 0.136, 15.208], [5.516, 8.734, 14.099]]}, "structure_after_r2SCAN": {"cell_angstrom": [10.5, 10.5, 28.0], "elements": "O O O O O O O O O Si O O Si Si O Si Si Si O O O O O O O Si O O O O O Si O O O O O O O O O O Si Si Si O Si O O O Si O O O Si Si O O Si Si Si O Si O Si Si O O Si O Si Si O Hf O O Hf Hf Hf O O Hf Hf O O O O Hf O O O O Hf Hf Hf Hf Hf O O O O Hf Hf O O O Hf O Hf O O O Hf Hf O O Hf O O Hf O Hf O O O Hf Hf O O O O O O Hf O O O O O O O O O O Be O Be Be Li Be O Be O O Be Li O O O", "tags": "011011101101010001010010001001110010000111001101111111010001000001001111211122121221111211221111112221122222122211212222221212211111221222121111111111111111111", "positions_angstrom": [[2.528, 2.356, 8.022], [3.644, 8.973, 9.449], [9.805, 2.854, 11.381], [9.384, 2.866, 5.749], [3.071, 2.709, 12.221], [2.296, 5.134, 16.138], [9.222, 1.354, 13.418], [5.701, 1.542, 8.407], [5.348, 1.757, 10.81], [2.272, 8.249, 10.037], [9.777, 0.232, 6.019], [2.53, 7.352, 11.338], [1.121, 2.605, 8.796], [9.999, 1.355, 11.999], [4.651, 5.591, 5.479], [5.046, 5.304, 8.634], [5.757, 1.38, 6.794], [9.844, 9.484, 10.045], [10.267, 6.33, 7.835], [1.027, 1.021, 12.456], [6.161, 8.542, 8.137], [0.676, 4.146, 8.639], [5.642, 0.431, 12.802], [8.3, 8.687, 6.467], [2.06, 7.514, 8.62], [2.782, 2.344, 6.403], [3.346, 0.246, 11.392], [6.246, 7.569, 5.694], [6.214, 5.723, 7.602], [8.881, 8.328, 10.709], [0.932, 9.171, 10.228], [1.417, 5.08, 14.741], [2.756, 3.814, 5.715], [6.211, 10.37, 6.32], [7.606, 2.813, 9.99], [10.495, 1.789, 7.954], [9.468, 9.701, 8.473], [2.093, 6.323, 6.31], [4.251, 1.66, 6.181], [5.691, 9.488, 10.586], [1.509, 1.968, 10.208], [6.618, 7.378, 12.024], [6.706, 8.83, 6.64], [8.045, 3.649, 6.336], [4.973, 0.285, 11.333], [4.21, 3.346, 14.642], [3.29, 5.213, 6.298], [0.235, 6.145, 14.802], [9.493, 0.329, 10.865], [5.006, 6.705, 9.614], [6.67, 10.109, 13.732], [5.418, 4.054, 9.552], [7.903, 9.5, 12.897], [5.395, 5.55, 16.552], [1.117, 7.121, 7.349], [8.549, 3.765, 10.932], [1.428, 1.684, 5.754], [7.371, 4.934, 5.507], [9.78, 4.975, 8.601], [2.302, 1.515, 11.566], [6.162, 5.963, 5.996], [6.855, 2.518, 6.359], [9.676, 9.382, 6.903], [8.59, 4.231, 7.776], [10.389, 1.69, 6.323], [5.155, 8.41, 9.423], [3.717, 4.89, 7.828], [0.492, 8.458, 6.657], [8.088, 8.058, 12.107], [9.152, 5.042, 10.089], [6.053, 2.55, 9.639], [1.43, 9.965, 15.656], [3.691, 9.606, 22.401], [4.55, 5.329, 14.648], [9.436, 8.803, 17.833], [0.785, 3.632, 14.442], [1.942, 3.205, 21.971], [1.943, 8.454, 21.968], [10.024, 2.206, 14.985], [7.194, 7.165, 22.337], [3.647, 0.588, 18.808], [3.691, 5.79, 20.87], [5.442, 8.453, 21.969], [0.59, 3.045, 17.9], [6.592, 5.174, 14.436], [5.11, 4.437, 12.617], [7.126, 6.334, 18.662], [0.196, 0.541, 20.87], [7.84, 8.602, 15.713], [1.214, 1.114, 15.809], [0.19, 4.356, 22.394], [5.441, 9.921, 20.581], [2.03, 1.413, 17.862], [5.359, 1.488, 18.157], [5.159, 6.768, 18.104], [7.791, 10.19, 16.809], [7.321, 4.524, 16.344], [2.52, 5.522, 13.627], [0.193, 7.166, 22.337], [3.693, 1.916, 22.343], [1.943, 4.67, 20.579], [9.426, 7.643, 14.981], [4.613, 9.67, 15.804], [8.944, 9.924, 20.577], [1.944, 1.943, 20.389], [8.945, 7.195, 20.383], [8.942, 3.203, 21.964], [0.193, 9.608, 22.395], [9.189, 2.275, 18.359], [7.189, 4.354, 22.39], [5.439, 1.942, 20.383], [7.193, 1.914, 22.334], [9.057, 6.849, 18.248], [1.978, 4.646, 18.06], [5.442, 7.192, 20.385], [9.09, 1.241, 16.594], [5.44, 3.204, 21.964], [8.942, 4.673, 20.576], [8.948, 1.945, 20.381], [0.192, 5.789, 20.869], [1.945, 7.192, 20.386], [7.192, 0.538, 20.868], [0.151, 9.214, 15.022], [3.692, 4.357, 22.396], [8.217, 3.879, 18.007], [7.191, 5.79, 20.869], [3.692, 0.539, 20.874], [0.225, 5.811, 18.667], [8.644, 3.607, 15.184], [3.584, 5.775, 18.739], [3.188, 3.066, 17.989], [2.822, 9.582, 14.959], [1.945, 9.918, 20.577], [8.944, 8.456, 21.965], [7.404, 1.017, 18.662], [3.692, 7.165, 22.341], [0.192, 1.915, 22.34], [5.44, 4.671, 20.574], [5.885, 10.117, 17.421], [7.193, 9.606, 22.394], [5.91, 2.854, 16.735], [8.644, 6.224, 16.401], [0.185, 0.595, 18.748], [4.089, 1.134, 16.362], [4.67, 2.483, 15.812], [7.844, 4.344, 12.238], [6.584, 4.528, 13.04], [5.599, 7.736, 13.116], [5.297, 5.984, 11.458], [4.131, 3.314, 13.034], [4.388, 6.89, 13.245], [2.959, 6.7, 12.648], [8.955, 7.148, 13.13], [4.398, 8.076, 16.903], [0.201, 9.698, 18.037], [9.123, 4.953, 13.704], [1.538, 9.653, 17.268], [6.794, 0.422, 15.109], [5.668, 8.856, 14.172]]}, "run_times": ["melt and quench of 2 cells with the learned potential PET-MAD, 64 runs (159 atoms): 2,230 to 5,603 s each on 4 vCPUs (AMD EPYC, Intel Xeon).", "r²SCAN relaxation, 128 runs (159 atoms): 107 to 1,411 s each on 16 vCPUs (AMD EPYC, Intel Xeon).", "HSE06 single point, 4 runs (159 atoms): 487 to 757 s each on 16 vCPUs (AMD EPYC, Intel Xeon)."]}